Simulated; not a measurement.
{"formula": "BaIrO2", "space_group": "Cmcm", "property": "Mössbauer parameters", "of": {"nucleus": "193Ir"}, "method": {"name": "r²SCAN", "program": "dft", "known_error": "These runs use the DFT code's usual PAW data, as the ground state did."}, "notes": ["The hyperfine field rests on the calculated magnetic order, leaves out its orbital and dipolar parts, which can be as large, and isn't given as a value. It has hardly been tested at this nucleus, and may be several times off.", "Spin–orbit coupling is left out, which can move the gradients at and beside Ir. In our tests it moved some heavy elements' by next to nothing, and Bi's in Bi₂Se₃ by over half.", "The gradients are those of the magnetic state, whose order, uneven filling of the orbitals or slight distortion can give a site a gradient or an asymmetry that the structure's symmetry forbids.", "The remaining notes are on the crystal's structure and ground state.", "Without a U, r²SCAN can turn an insulating oxide or halide with moments into a metal.", "r²SCAN can give a metal moments that are too large, or that the real one lacks, and can choose the wrong order."], "caution": "The crystal's structure or ground state is in some doubt; see the notes after the results.", "structure": {"cell": {"a": 5.687, "b": 9.411, "c": 5.165}, "sites": [["Ba", "4c", 0, 0.3473, 0.25], ["Ir", "4a", 0, 0, 0], ["O", "8g", 0.2291, 0.0921, 0.25]], "relaxed_in": "r²SCAN", "starting_structure": "a calculated one from the Alexandria database"}, "values": {"sites": {"Ir": {"isomer_shift_mm_per_s": -0.34, "quadrupole_splitting_mm_per_s": 1.74, "Vzz_1e21_V_per_m2": 10.4, "asymmetry": 0.72, "Vzz_axis": "at 86° to its shortest bond (to O)", "contact_hyperfine_field_T": null}}}, "ground_state": {"method": "r²SCAN", "program": "dft", "energy_above_hull_meV_per_atom": 112, "magnetic_order": "antiferromagnetic", "kind_of_order_is_decided_in_this_method": false}, "notes_on_the_results": {"notes": ["The parameters are for atoms at rest. Velocities are for the γ ray of 73 keV. The splitting has the sign of eQVzz, for the ground level's tabulated quadrupole moment Q of +751 mb (Stone, IAEA, INDC(NDS)-0833, 2021).", "At Ir, a coarser mesh of k-points changes the quadrupole splitting by 0.31 mm/s.", "At Ir the calculation gives a contact hyperfine field of size 11.2 T.", "By Löwdin's projections in the DFT code, Ir's d orbitals hold 7.56 electrons, and dxy + dx²−y² − (dxz + dyz)/2 − dz² is −0.68, with z along the axis of Vzz. These counts move charge from anions to cations, so they compare only between sites with like neighbours, and to about 0.03 electron. A positive imbalance makes Vzz more positive, but uneven p orbitals, which aren't counted, often outweigh it.", "The isomer shift is against Ir metal, from the density at the nucleus by a straight line that is fitted to the measured shifts of 7 sites. So few sites make the known error itself unsure, and five of them are complex ions, which we calculated in salts of our own choice.", "The remaining notes are on the crystal's structure and ground state.", "The magnetic order is undecided, since the lowest states are too close to rank with confidence.", "Spin–orbit coupling takes the ground state's density of states at the Fermi level from 0.23 to 0.35 per eV per atom.", "Spin–orbit coupling takes the ground state's largest spin moment from 0.23 to 0.15 μB."]}, "run_times": {"this_property": ["r²SCAN single point with electric field gradients (32 atoms, 192 k-points, spin-polarised): 2.4 min on 16 vCPUs (Intel Xeon).", "r²SCAN single point with electric field gradients on a coarser k-mesh as a check (32 atoms, 96 k-points, spin-polarised): 51 s on 16 vCPUs (Intel Xeon).", "r²SCAN single point (32 atoms, 288 k-points, spin-polarised): 3.7 min on 16 vCPUs (AMD EPYC).", "Together these used 1.9 vCPU-hours."]}}